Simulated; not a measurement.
{"formula": "LaRuGa", "space_group": "C2/m", "property": "plasma frequency and Fermi velocity", "method": {"name": "r²SCAN", "program": "The DFT code and BoltzTraP2 26.3.1", "known_error": "In our tests on 28 metals, its plasma frequencies missed the measured ones by 13% in the median and were mostly too high, most of all in the magnets Fe and FeSn, at 1.7 and 2.6 times the measured."}, "notes": ["BoltzTraP2 interpolated the bands from 1146 irreducible k-points. The sums over the Fermi surface are at 300 K, without spin–orbit coupling. The plasma frequency is Drude's, unscreened. All electrons are taken to have one mean free path λ, which isn't calculated. Correlations that make electrons heavier are left out."], "caution": "The crystal's structure or ground state is in some doubt; see the notes after the results.", "values": {"plasma_frequency_eV": 3.14, "rms_fermi_velocity_1e5_m_per_s": 3.61, "resistivity_times_mean_free_path_1e-16_ohm_m2": 19.4, "lowest_plasma_frequency_eV": 2.44, "highest_plasma_frequency_eV": 3.73, "resistivity_times_mean_free_path_along_best_axis_1e-16_ohm_m2": 15.2, "resistivity_times_mean_free_path_along_worst_axis_1e-16_ohm_m2": 31.7}, "structure": {"cell": {"a": 11.237, "b": 4.671, "c": 5.131, "beta": 104.33}, "sites": [["La", "4i", 0.1248, 0, 0.334], ["Ru", "4i", 0.1839, 0, 0.8404], ["Ga", "4i", 0.4035, 0, 0.1382]], "relaxed_in": "r²SCAN", "starting_structure": "a calculated one from the Open Quantum Materials Database"}, "ground_state": {"method": "r²SCAN", "program": "dft", "energy_above_hull_meV_per_atom": 58, "magnetic_order": "none"}, "notes_on_the_results": {"notes": ["The plasma frequency is 3.73 eV at 14° from c, 3.13 along b and 2.44 at 14° from the normal to the bc plane, with a root mean square of 3.14. On their own k-mesh, these sums have 0.63 states per eV and atom at the Fermi level.", "The resistivity times λ is 15.2 × 10⁻¹⁶ Ω m² at 12° from c, 17.4 along b and 31.7 at 12° from the normal to the bc plane, with a harmonic mean of 19.4.", "The remaining notes are on the crystal's structure and ground state.", "The crystal lies 58 meV per atom above another structure of this formula, one built by analogy with a form of LaScGa, in space group P4/nmm."]}, "run_times": {"this_property": ["r²SCAN single point with band energies (6 atoms, 360 k-points, bands at 152 k-points): 37 s on 4 vCPUs (Intel Xeon).", "r²SCAN single point with band energies, 4 runs (6 atoms, 360 k-points): from 8 s (bands at 320 k-points) to 14 s (bands at 1,146 k-points) on 16 vCPUs, summing to 45 s.", "BoltzTraP2, band interpolation and Boltzmann transport, 3 runs (6 atoms, 4 bands): from 3 s (152 irreducible k-points) to 7 s (1,146 irreducible k-points) on 4 vCPUs (AMD EPYC), summing to 13 s.", "Together these used 15 vCPU-minutes."]}}